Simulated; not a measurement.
{"material": "CdI₂ on PtSe₂", "family": "stacked monolayers of unlike semiconductors", "design": {"first": "PtSe2", "second": "CdI2"}, "what": "The band offsets of one monolayer on another. The barrier for an electron is the second sheet's conduction edge less the first's, and for a hole the first's valence edge less the second's. Where a sheet's two faces are of different elements, the one named last faces the other sheet. A polar sheet's free structure may be given either way up. No sheet's stability was tested. Structures are Cartesian, in Å.", "method": "Each free sheet is relaxed in r²SCAN+rVV10 within its structure type, after a rough relaxation in PBEsol. Its band edges against the vacuum are HSE06's, with r²SCAN's shift by spin–orbit coupling. A slightly strained common cell, relaxed in r²SCAN+rVV10, adds the dipole that joining makes. It stands for a twisted or incommensurate stack, on which the spacing and binding depend. The sheets' mixing of states and screening of each other are left out, as are excitons, and an alloy is one ordered cell. All is in VASP, without spin polarisation.", "check_against_measurements": {"summary": "No barrier for electrons was scored against a measurement in this family. Five between dichalcogenides of Mo, W or Pt were missed by 0.07 eV on average (Baranowski 2017, Li 2021, Catanzaro 2023, Zhao 2024, Zhang 2025). The one that was found for another sheet, from MoS₂ into BN, is converted from two measurements for holes that disagree (Xing 2020, Huberich 2026), and the calculation is 1.3 eV under their mean. The barrier for holes failed its check, mostly through doubtful measurements that it missed by up to 2.8 eV, as from WSe₂ into SnS₂ (Zribi 2019). It was 0.4 to 0.5 eV too small into BN from three dichalcogenides (Ulstrup 2019, Sushko 2020, Magorrian 2022), and 0.4 too large from MoSe₂ into PbI₂ (Xiao 2020). From WS₂ into GaS it is 0.97 eV, against 0.58 for stoichiometric GaS and 0.92 for a sulphur-poor film (Lu 2021). The least change below is a guess from those misses. No binding energy was checked.", "properties": {"barrier for electrons": {"bar": "unchecked", "least_change_taken_as_resolved": "0.6 eV"}}, "failed": {"barrier for holes": "an error in a change of 1.12 eV, against a bar of 0.35 and 1.07 for predicting no change, mostly through three doubtful measurements among nine"}}, "caution": "Some of these results are doubtful; see the notes after them.", "first": {"name": "PtSe2", "formula": "PtSe2", "structure_type": "octahedra, like CdI₂", "edges_against_the_facing_vacuum_eV": {"r2SCAN": {"valence": -5.928, "conduction": -4.34}, "HSE06": {"valence": -6.099, "conduction": -4.167}, "HSE06_with_spin_orbit_shift": {"valence": -5.895, "conduction": -4.154}}, "edges_in_this_cell's_zone": ["Γ", "0.49 Å⁻¹ from Γ"], "gap_eV": 1.741, "least_direct_gap_eV": 2.075, "vacuum_rise_from_far_to_facing_side_eV": 0.0, "before_relaxing": {"symbols": ["Se", "Pt", "Se"], "cell": [[3.6608, 0.0, 0.0], [-1.8304, 3.170346, 0.0], [0.0, 0.0, 16.888908]], "positions": [[-0.0, 2.113564, 7.0], [0.0, 0.0, 8.444454], [1.8304, 1.056782, 9.888908]]}, "relaxed": {"symbols": ["Se", "Pt", "Se"], "cell": [[3.688999, 0.0, 0.0], [-1.844499, 3.194767, 0.0], [0.0, 0.0, 16.65252]], "positions": [[-0.0, 2.129845, 7.0], [-0.0, 0.0, 8.32626], [1.844499, 1.064922, 9.65252]]}}, "second": {"name": "CdI2", "formula": "CdI2", "structure_type": "octahedra, like CdI₂", "edges_against_the_facing_vacuum_eV": {"r2SCAN": {"valence": -6.634, "conduction": -3.728}, "HSE06": {"valence": -6.962, "conduction": -3.538}, "HSE06_with_spin_orbit_shift": {"valence": -6.631, "conduction": -3.515}}, "edges_in_this_cell's_zone": ["Γ", "M"], "gap_eV": 3.116, "least_direct_gap_eV": 3.469, "vacuum_rise_from_far_to_facing_side_eV": 0.0, "before_relaxing": {"symbols": ["I", "Cd", "I"], "cell": [[4.0469, 0.0, 0.0], [-2.02345, 3.504718, 0.0], [0.0, 0.0, 17.193598]], "positions": [[0.0, 2.336479, 7.0], [0.0, 0.0, 8.596799], [2.02345, 1.168239, 10.193598]]}, "relaxed": {"symbols": ["I", "Cd", "I"], "cell": [[4.252142, 0.0, 0.0], [-2.126071, 3.682463, 0.0], [0.0, 0.0, 17.452875]], "positions": [[-0.0, 2.454975, 7.0], [-0.0, 0.0, 8.726437], [2.126071, 1.227488, 10.452875]]}}, "alignment": "type I, with both carriers lowest in PtSe₂", "barriers_from_first_into_second_eV": {"electron": 0.515, "hole": 0.86}, "stack": {"principal_strains": [[-0.0009, -0.0009], [0.0009, 0.0009]], "spacing_A": 3.659, "rigid_binding_meV_per_A2": 11.41, "rise_of_second_sheet_by_the_dipole_eV": -0.125, "before_relaxing": {"symbols": ["Se", "Pt", "Se", "Se", "Pt", "Se", "Se", "Pt", "Se", "Se", "Pt", "Se", "I", "Cd", "I", "I", "Cd", "I", "I", "Cd", "I"], "cell": [[7.371465, 0.0, 0.0], [-3.685732, 6.383876, 0.0], [0.0, 0.0, 23.579395]], "positions": [[-0.0, 2.127959, 7.0], [0.0, 0.0, 8.32626], [1.842866, 1.063979, 9.65252], [-1.842866, 5.319897, 7.0], [-1.842866, 3.191938, 8.32626], [-0.0, 4.255917, 9.65252], [3.685732, 2.127959, 7.0], [3.685732, 0.0, 8.32626], [5.528598, 1.063979, 9.65252], [1.842866, 5.319897, 7.0], [1.842866, 3.191938, 8.32626], [3.685732, 4.255917, 9.65252], [2.767155, 0.17, 16.579395], [3.995733, 2.297959, 14.852958], [1.538577, 2.297958, 13.12652], [-0.918577, 2.297959, 16.579395], [0.31, 4.425917, 14.852958], [-2.147155, 4.425917, 13.12652], [2.767155, 4.425918, 16.579395], [0.31, 0.17, 14.852958], [5.22431, 0.17, 13.12652]]}, "relaxed": {"symbols": ["Se", "Pt", "Se", "Se", "Pt", "Se", "Se", "Pt", "Se", "Se", "Pt", "Se", "I", "Cd", "I", "I", "Cd", "I", "I", "Cd", "I"], "cell": [[7.371465, 0.0, 0.0], [-3.685732, 6.383876, 0.0], [0.0, 0.0, 23.765865]], "positions": [[-0.001118, 2.127647, 7.000511], [0.000192, -0.00028, 8.32815], [1.844344, 1.060429, 9.653724], [-1.842495, 5.321279, 7.0], [-1.842678, 3.19234, 8.328675], [0.001275, 4.255648, 9.65895], [3.686055, 2.127852, 7.000813], [3.685465, -0.00052, 8.328586], [5.529829, 1.069216, 9.650306], [1.843236, 5.318889, 7.000297], [1.842684, 3.19225, 8.329315], [3.681806, 4.25469, 9.656194], [2.766664, 0.170471, 16.765262], [3.995721, 2.29823, 15.041148], [1.537535, 2.301981, 13.313337], [-0.918871, 2.297529, 16.765053], [0.310326, 4.425849, 15.039198], [-2.1446, 4.426203, 13.311258], [2.767864, 4.42601, 16.765865], [0.310008, 0.170017, 15.041675], [5.222616, 0.16528, 13.316946]]}}, "notes_on_the_results": {"warnings": ["One barrier is too near zero for this method to settle the type of alignment."]}, "run_times": ["r²SCAN+rVV10 relaxation of a free sheet in VASP, on 9×9 k-points (3 atoms): 258 s on 16 vCPUs (Intel Xeon).", "r²SCAN and HSE06 bands of a free sheet in VASP, on 12×12 k-points, 2 runs (3 atoms): 101 to 135 s each on 16 vCPUs (AMD EPYC).", "r²SCAN bands of a free sheet with spin–orbit coupling in VASP, on 24×24 k-points, 2 runs (3 atoms): 111 to 272 s each on 16 vCPUs (AMD EPYC).", "r²SCAN+rVV10 relaxation of a free sheet in VASP, on 8×8 k-points (3 atoms): 350 s on 16 vCPUs (AMD EPYC).", "r²SCAN+rVV10 search for the stack's spacing in VASP, on 3×3 k-points (21 atoms): 570 s on 16 vCPUs (AMD EPYC).", "r²SCAN+rVV10 relaxation of the stack in VASP, on 3×3 k-points (21 atoms): 273 s on 16 vCPUs (AMD EPYC).", "r²SCAN+rVV10 energy and dipole of the stack in VASP, on 3×3 k-points (21 atoms): 115 s on 16 vCPUs (AMD EPYC).", "r²SCAN+rVV10 energy and dipole of the stack's lower sheet in VASP, on 3×3 k-points (12 atoms): 128 s on 16 vCPUs (AMD EPYC).", "r²SCAN+rVV10 energy and dipole of the stack's upper sheet in VASP, on 3×3 k-points (9 atoms): 139 s on 16 vCPUs (AMD EPYC)."]}